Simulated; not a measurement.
{"formula": "ZnSiP2", "space_group": "I-42d", "property": "the thermal expansion, the Grüneisen parameter, and the volume and bulk modulus when warm", "method": {"name": "quasi-harmonic phonons, starting from the crystal as relaxed in r²SCAN", "program": "The DFT code; the learned potential PET-OMAD; the learned potential PET-MAD; the learned potential PET-OMat", "settings": {"functional": "r2SCAN", "axes": false}, "run_in": "r²SCAN", "by_quantity": ["bulk modulus: r²SCAN, Reuss's bound at 300 K", "Grüneisen parameter: r²SCAN, quasi-harmonic to first order, at 300 K", "heat capacity: r²SCAN, quasi-harmonic to first order, at constant pressure, with the electrons' part, if any, at 300 K", "linear thermal expansion: r²SCAN, quasi-harmonic to first order, at 300 K; a mean over directions", "mean linear thermal expansion: r²SCAN, quasi-harmonic to first order; a mean over directions"], "in_general": "Phonons at a few wavevectors are calculated with the crystal pulled and pushed, after relaxing it in the chosen functional. Grüneisen's relation gives the expansion, at the volume of 0 K. Further anharmonicity and magnetic disorder are left out. For 50 simple crystals at 300 K, PBEsol and r²SCAN were typically 5–10% off measurement, and one time in ten a quarter off (Adachi, 2009; Corruccini and Gniewek, 1961; others). The DFT code gives the forces and stresses. Our own scripts take the compliance and the phonons by finite differences, and sum over the modes. Learned potentials, on structures that they relaxed, usually guide the choice of wavevectors and swelling.", "caveats": ["Learned potentials only chose its wavevectors and screened its stability.", "This first-order formula was chosen here over the full quasi-harmonic one because it matched measured expansions better, and this crystal may have been among those compared."]}, "caution": "Some of these results are doubtful; see the notes after them.", "structure": {"cell": {"a": 5.377, "c": 10.466}, "sites": [["Zn", "4a", 0, 0, 0], ["Si", "4b", 0, 0, 0.5], ["P", "8d", 0.2668, 0.25, 0.125]], "relaxed_in": "r²SCAN", "starting_structure": "a calculated one from the Open Quantum Materials Database"}, "values": {"mean_linear_thermal_expansion_at_300_K_by_r²SCAN_in_10⁻⁶/K": 5.3, "mean_linear_thermal_expansion_from_300_to_1000_K_by_r²SCAN_in_10⁻⁶/K": 6.4, "mean_Grüneisen_parameter_at_300_K_by_r²SCAN": 0.81, "thermal_pressure_coefficient_at_300_K_by_r²SCAN_in_MPa/K": 1.47, "Reuss_bulk_modulus_at_300_K_by_r²SCAN_in_GPa": "91.1 (and 93.7 at 0 K without vibrations)", "heat_capacity_at_constant_pressure_at_300_K_by_r²SCAN_in_J/(K·mol_of_atoms)": 20.9, "volume_at_300_K_with_vibrations_by_r²SCAN_in_Å³_per_atom": "19.06 (and 18.91 without them)", "mean_linear_thermal_expansion_at_300_K_in_the_full_quasi-harmonic_approximation_by_r²SCAN_in_10⁻⁶/K": 5.4, "share_of_the_positive_part_of_the_expansion_at_300_K_that_modes_with_a_negative_Grüneisen_parameter_cancel_by_r²SCAN_in_%": 3}, "notes_on_the_results": {"notes": ["Thermal expansion, quasi-harmonic to first order, in the DFT code with r²SCAN. The phonons are frozen waves at 3 special wavevectors, in supercells of up to 32 atoms, with the crystal pulled and pushed by up to 0.8%. The wavevectors were chosen by the learned potentials PET-OMAD and PET-MAD, which give 4.4 and 6.3 × 10⁻⁶/K for the mean coefficient, on structures that the potentials relaxed and DFT didn't. In our tests such a set typically missed a denser one's mean coefficient by 1%, and one time in ten by 4%.", "At 300 K the mean linear coefficient is 5.3 × 10⁻⁶/K. The mean coefficient is 1.4 at 100 K, 4.1 at 200 K, 5.9 at 400 K, 6.2 at 500 K, 6.5 at 700 K, 6.7 at 1000 K and 6.8 at 1300 K, and averages 6.4 from 300 to 1000 K. The modes and the stiffness are kept as at 0 K, so a real crystal's coefficient usually rises further when hot.", "At 300 K the coefficient is the mean Grüneisen parameter, 0.81, times the heat capacity, 1.82 J/(K cm³), over three times the bulk modulus, 91.9 GPa by Reuss's bound, all at the volume that zero-point motion gives at 0 K. The first two multiply to the thermal pressure coefficient, by which the pressure rises at fixed volume: 1.47 MPa/K. The full quasi-harmonic approximation, which lets the crystal soften as it swells and here, as a simplification, takes each frequency as a straight line in the strain, gives 5.4 × 10⁻⁶/K, and in insulators tends to overshoot.", "The lowest third of the modes, at 122 cm⁻¹ on average and with 57% of their kinetic energy on Zn, have a Grüneisen parameter of 0.18, and add 0.5 × 10⁻⁶/K to the mean coefficient. For the middle third (288 cm⁻¹, 66% on P) those are 1.16 and 2.6, and for the highest (450 cm⁻¹, 56% on P) 1.25 and 2.3. In our test, a finer set of wavevectors typically moved such a parameter by under 0.1, but by up to 0.4, and a frequency by up to 6%. Modes with a negative Grüneisen parameter cancel 3% of what the rest adds.", "Zero-point motion changes the static crystal's volume by +0.53%, and warming to 300 K by a further +0.24%, which makes 19.06 Å³ per atom. That takes the bulk modulus from the static crystal's 93.7 GPa to 91.1. The heat capacity at 300 K is 20.9 J/(K·mol of atoms) at constant volume, and 20.9 at constant pressure.", "The calculated modes' frequencies follow, in cm⁻¹ at the volume of 0 K, with each one's Grüneisen parameter under an even pressure in brackets. At q = (0, 0, 1/2), which stands for 25.0% of the zone: 2 × 67 (0.31), 93 (1.04), 2 × 106 (−0.35), 127 (0.34), 156 (0.22), 2 × 174 (0.07), 2 × 268 (1.20), 298 (0.76), 2 × 321 (1.59), 329 (1.23), 337 (1.33), 362 (1.09), 385 (1.20), 2 × 465 (1.34), 472 (1.27), 2 × 484 (1.19), 503 (1.23). At q = (1/2, 0, 0), which stands for 50.0% of the zone: 92 (−0.05), 100 (0.18), 103 (−0.10), 117 (0.29), 137 (0.80), 151 (0.77), 159 (0.11), 180 (0.51), 199 (1.05), 238 (0.94), 260 (0.89), 277 (1.01), 303 (1.41), 328 (1.27), 336 (1.26), 345 (1.33), 355 (1.26), 372 (1.19), 451 (1.33), 462 (1.36), 477 (1.25), 477 (1.39), 491 (1.27), 503 (1.08). At q = (1/2, 1/2, 1/2), which stands for 25.0% of the zone: 2 × 94 (−0.25), 2 × 101 (−0.12), 2 × 114 (0.15), 2 × 160 (0.01), 2 × 237 (1.12), 2 × 279 (1.08), 2 × 323 (1.46), 2 × 330 (1.18), 2 × 379 (1.19), 2 × 467 (1.25), 2 × 477 (1.27), 2 × 486 (1.29). Here q is in the reciprocal axes of the conventional cell.", "In DFT the crystal is stable at the wavevectors that were calculated, near the volume that zero-point motion gives it, and hasn't been tested elsewhere. It is stable throughout the zone in the learned potentials PET-OMAD, PET-MAD and PET-OMat, on structures that the potentials relaxed and DFT didn't. Left out are defects, melting and other changes of phase, and any anharmonicity beyond the modes' shift with strain."], "on_the_method": {"caveats": ["The wavevectors were chosen by the learned potentials PET-OMAD and PET-MAD, which give 4.4 and 6.3 × 10⁻⁶/K for the mean coefficient, on structures that the potentials relaxed and DFT didn't. In our tests such a set typically missed a denser one's mean coefficient by 1%, and one time in ten by 4%.", "For the middle third (288 cm⁻¹, 66% on P) those are 1.16 and 2.6, and for the highest (450 cm⁻¹, 56% on P) 1.25 and 2.3. In our test, a finer set of wavevectors typically moved such a parameter by under 0.1, but by up to 0.4, and a frequency by up to 6%."]}}, "run_times": {"this_calculation": ["The learned potential PET-OMAD, relaxation, and quasi-harmonic phonons in supercells (8-atom unit cell): 68 s on 4 vCPUs (AMD EPYC).", "The learned potential PET-MAD, relaxation, and quasi-harmonic phonons in supercells (8-atom unit cell): 1.8 min on 4 vCPUs (AMD EPYC).", "The learned potential PET-OMat, relaxation, and quasi-harmonic phonons in supercells (8-atom unit cell): 90 s on 4 vCPUs (AMD EPYC).", "r²SCAN single point, 10 runs (8 atoms, 147 k-points): 5 to 6 s each on 4 vCPUs (AMD EPYC), summing to 59 s.", "r²SCAN single point, 28 runs (32 atoms): from 13 s to 37 s (both of those: 32 k-points) on 16 vCPUs, summing to 9.3 min.", "Together these used 2.8 vCPU-hours."]}}